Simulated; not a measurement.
{"formula": "LaInTe2", "space_group": "Amm2", "property": "band gap", "method": {"name": "HSE06, without phonons or spin–orbit coupling, but for the values that name the coupling", "program": "dft"}, "notes": ["HSE06's band edges were sought on its k-mesh, at points where the ground state's bands lie at or near their edges, and where its own levels pointed to a narrower gap. So a place that symmetry doesn't fix is usually taken from those bands, and is only rough.", "The change that spin–orbit coupling makes to the gap is from HSE06 made self-consistent with it.", "Coordinates of k are in the reciprocal axes of the conventional cell."], "values": {"band_gap_eV": 0.45, "gap_type": "indirect", "valence_top_at": "zone-boundary point k = (0.5, 0, 1)", "conduction_bottom_at": "zone-boundary point k = (0, 0.5, 0.5)", "least_direct_gap_eV": 0.66, "least_direct_gap_at": "near k = (0.5, 0, 0.56)", "band_gap_with_spin_orbit_eV": 0.44, "least_direct_gap_with_spin_orbit_eV": 0.63}, "structure": {"cell": {"a": 4.653, "b": 4.427, "c": 12.048}, "sites": [["La", "2a", 0, 0, 0], ["In", "2b", 0.5, 0, 0.1981], ["Te", "2a", 0, 0, 0.7104], ["Te", "2b", 0.5, 0, 0.4344]], "relaxed_in": "r²SCAN+rVV10", "starting_structure": "a calculated one from the Alexandria database"}, "ground_state": {"method": "r²SCAN+rVV10", "program": "dft", "energy_above_hull_meV_per_atom": 0, "band_gap_eV": 0.31, "band_gap_with_spin_orbit_eV": 0.29, "magnetic_order": "none"}, "notes_on_the_results": {"on_the_method": {"known_error": "In our tests on 27 semiconductors to which it gave under 1 eV, HSE06 missed the measured gap by 0.2 eV on average."}}, "run_times": {"this_property": ["HSE06 single point with band energies, 2 runs (4 atoms): 15 s (36 k-points, bands at 4 k-points) and 29 s (144 k-points, bands at 8 k-points) on 16 vCPUs (AMD EPYC).", "HSE06+SOC single point with band energies (4 atoms, 36 k-points, bands at 4 k-points): 36 s on 16 vCPUs (AMD EPYC).", "Together these used 21 vCPU-minutes."]}}